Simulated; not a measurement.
{"formula": "CsTl2CuCl5", "space_group": "I422", "property": "altermagnetism and spin splitting", "method": {"name": "r²SCAN+U+rVV10 (U = 3 eV on Cu)", "program": "dft", "known_error": "Its classing of a given order agreed with a second analysis for all 137 antiferromagnets in our tests, so it is as sure as the calculated order and structure."}, "notes": ["These values belong to the calculated collinear order, which may well not be the real one, and another order would have others.", "In the calculated order, spins are opposed in half of the Cu–Cu pairs at 5.99 Å and in all at 7.17 Å. The real crystal's pattern can be another.", "The values leave out spin–orbit coupling.", "The remaining notes are on the crystal's structure and ground state.", "In our tests on five chlorides and bromides, the gap in r²SCAN with a U was up to 1.5 eV too narrow.", "r²SCAN+U+rVV10 can choose the wrong magnetic order, or give one to a crystal that really has none.", "Where Cu is beyond divalent, the gap and the moments can be false: r²SCAN with a U gave both to LaCuO₃, whose films are paramagnetic metals (Wang et al., arXiv:2504.07369, 2025).", "With a U, an order of the d orbitals can distort a crystal far more than it really does."], "caution": "Some of these results are doubtful; see the notes after them.", "values": {"is_altermagnet": false, "largest_spin_moment_within_a_sphere_μB": 0.55, "best_other_order_less_best_altermagnet_meV_per_magnetic_atom": -0.4}, "structure": {"cell": {"a": 8.47, "c": 14.339}, "sites": [["Cs", "2a", 0, 0, 0], ["Cs", "2b", 0, 0, 0.5], ["Tl", "8j", 0.166, 0.666, 0.25], ["Cu", "4c", 0, 0.5, 0], ["Cl", "4e", 0, 0, 0.2576], ["Cl", "16k", 0.1299, 0.3463, 0.1022]], "relaxed_in": "r²SCAN+U+rVV10 (U = 3 eV on Cu)", "starting_structure": "a calculated one from the Alexandria database"}, "ground_state": {"method": "r²SCAN+U+rVV10", "program": "dft", "energy_above_hull_meV_per_atom": 24, "magnetic_order": "antiferromagnetic"}, "notes_on_the_results": {"notes": ["It isn't an altermagnet, since a translation takes one spin's atoms to the other's, which makes the two spins' bands the same at every k-point. Of the orders that were searched, the best altermagnet lies within 1 meV per Cu of it, which is too close to rank. That compares the best order of each sort on the structure and k-points of the search's rougher runs, and so leaves out what each gains by relaxing.", "The remaining notes are on the crystal's structure and ground state.", "The crystal's relaxation began in space group I4/mcm with 18 atoms in the primitive cell, and didn't keep that symmetry.", "The ground state's band edges weren't searched for again with spin–orbit coupling, so its gap with that may be too wide."]}}